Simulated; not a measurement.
{"formula": "Hf5Rh2In4", "space_group": "Pbam", "property": "optical response and colour of a metal", "method": {"name": "r²SCAN", "program": "dft", "known_error": "In our tests on 21 metals, its reflectance near 633 nm missed the measured one by 4 percentage points in the median, but by 19 to 28 in copper, TiN and AuAl₂, and in an earlier test by 38 in VN."}, "notes": ["The spectrum is that of independent particles, without local fields or spin–orbit coupling. The free electrons' damping isn't calculated, but taken as 0.1 eV. The transitions between bands are smeared by 0.1 eV, and their lifetimes, which would smooth peaks and dips, are left out.", "A reflectance is a flat surface's at normal incidence, and the colour is that of its mirror reflection in daylight. They and ε are means over polarisations. The film is free-standing and has that mean ε, and the sunlight is AM1.5G. The sphere is far smaller than the wavelength, and a value for a range is a mean over photon energy.", "The lowest plasmon is taken as the first energy at which ε₁ rises through zero with an ε₂ under 2, or under 5 if that zero is sharp. The strongest peak of energy loss can lie far higher. Over 8 eV ε₁ often grazes zero, so the plasmon can be many eV wide, and another zero could have counted. Its energy hasn't been tested against measurement."], "values": {"unscreened_plasma_energy_of_free_electrons_eV": 2.73, "least_unscreened_plasma_energy_over_polarisations_eV": 1.09, "polarisation_of_plasmon_and_onset": "along c", "lowest_plasmon_eV": 14.28, "interband_onset_eV": null, "reflectance_percent": {"450 nm": 52, "550 nm": 55, "633 nm": 57, "650 nm": 56}, "permittivity_at_633_nm": {"ε1": 2.7, "ε2": 26}, "interband_ε2": {"0.5 eV": 50, "0.75 eV": 49, "1 eV": 40, "1.25 eV": 31, "1.5 eV": 30, "2 eV": 25, "3 eV": 16, "5 eV": 11}, "colour_CIELAB": {"L*": 79, "a*": 0, "b*": 3, "C*": 3}, "sunlight_absorbed_by_an_opaque_piece_percent": 43, "daylight_through_a_10_nm_film_percent": 20, "width_of_hyperbolic_range_eV": 0.05, "absorption_of_a_small_sphere_in_water_um2_per_um3": {"400 to 700 nm": 13, "700 to 1350 nm": 4.3}, "mean_interband_ε2_from_800_to_2500_nm": 40}, "structure": {"cell": {"a": 7.563, "b": 17.4, "c": 3.354}, "sites": [["Hf", "2a", 0, 0, 0], ["Hf", "4g", 0.1414, 0.4196, 0], ["Hf", "4g", 0.2351, 0.7225, 0], ["Rh", "4h", 0.0549, 0.307, 0.5], ["In", "4h", 0.0561, 0.8509, 0.5], ["In", "4h", 0.1967, 0.5669, 0.5]], "relaxed_in": "r²SCAN", "starting_structure": "a measured one from the Crystallography Open Database"}, "ground_state": {"method": "r²SCAN", "program": "dft", "energy_above_hull_meV_per_atom": 0, "magnetic_order": "none"}, "notes_on_the_results": {"notes": ["The free electrons' plasma energy is 2.73 eV (1.8 along a, 1.1 along b and 4.3 along c). The plasmon is given for light polarised along c, where the crystal conducts best. That polarisation's ε₁ first rises through zero at 1.25 eV, but with an ε₂ of 21 that is too damped to count as a plasmon. The lowest zero that is sharp, or has little loss, is the plasmon at 14.28 eV.", "For light polarised along c, the ε₂ of the transitions between bands is already over 1 at 0.3 eV, the lowest energy that is looked at, so no onset is given. A clear window, in which it stays under 1 just above the plasmon, is looked for only where the plasmon lies under 5 eV.", "At 633 nm, by axis, ε is −3.6 + 24i along a, 6.3 + 28i along b and 5.3 + 25i along c. Depending on the polarisation, it reflects 60% along a, 56% along b and 54% along c, a contrast of 5 points by the unrounded values.", "The absorption of a small sphere of it in water has no strong, clear peak between 0.5 and 5 eV, but rises to 48 μm² per μm³ by 5 eV. The sphere's plasmon needs ε₁ near −3.5 and a small ε₂.", "From 0.3 eV, the lowest energy that is looked at, to 0.35 eV the crystal is hyperbolic: ε₁ is negative for one polarisation and positive for another, and in both larger in size than ε₂. The loss matters least at 0.32 eV, where ε is 40 + 68i along a, 48 + 43i along b and −111 + 101i along c. Its upper end is set by the negative ε₁, and just beyond it ε is −84 + 85i along c."]}, "run_times": {"this_property": ["r²SCAN single point with independent-particle optics (22 atoms, 144 k-points, 196 empty bands): 2.7 h on 16 vCPUs (AMD EPYC)."]}}